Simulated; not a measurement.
{"formula": "CaAg6Ga2", "space_group": "P4/mmm", "property": "Bader charges", "method": {"name": "r²SCAN, with Bader's analysis of the density", "program": "our DFT code", "known_error": "In our tests on over 100 crystals, our DFT code's and VASP's mean charges of an element differed by 0.01 e in the median, and by about 0.3 e at most, in perchlorates, where our DFT code's match a calculation with all the electrons."}, "notes": ["Sites are numbered by element in the order of the structure's list, and are given only where an element's atoms differ by 0.05 e or more.", "A Bader charge is not an oxidation state: in a salt it's usually smaller, and in an alloy it also counts how the atoms share the space.", "Our own script averages the atoms' charges, and gives any maximum of the density on a bond between two like atoms of a non-metal or metalloid to those atoms.", "Electrons between the atoms, as in an electride, count as an atom's unless the density has a maximum there."], "values": {"mean_charges_e": {"Ca": 1.42, "Ag": -0.17, "Ga": -0.2}, "charges_of_unlike_sites_e": {"Ag1": -0.04, "Ag2": -0.02, "Ag3": -0.24}, "mean_basin_volumes_Å3": {"Ca": 14.7, "Ag": 19.2, "Ga": 20.3}}, "structure": {"cell": {"a": 4.247, "c": 9.457}, "sites": [["Ca", "1a", 0, 0, 0], ["Ag", "1b", 0, 0, 0.5], ["Ag", "1d", 0.5, 0.5, 0.5], ["Ag", "4i", 0, 0.5, 0.2915], ["Ga", "2h", 0.5, 0.5, 0.1312]], "relaxed_in": "r²SCAN", "starting_structure": "a calculated one from the Alexandria database"}, "ground_state": {"method": "r²SCAN", "program": "our DFT code", "energy_above_hull_meV_per_atom": 33, "magnetic_order": "none"}, "run_times": {"this_property": ["Our DFT code, r²SCAN single point with Bader charges (9 atoms, 512 k-points): 17 s on 4 vCPUs (AMD EPYC)."]}}